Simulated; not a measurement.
{"subject": "Diffusion of one Sb adatom on Mo(110)", "series": ["Adatoms on Mo(110), in which the adatom changes", "Sb adatoms on metals' bcc (110) faces, in which the substrate's metal changes"], "substrate": "The cell has Mo₆₄ and one adatom, in 10.89 × 10.89 Å at 109°, and is 22.2 Å high. It was cut from the bcc crystal (a = 3.143 Å in r²SCAN+rVV10), with close-packed rows along x, and its lowest 32 atoms are held. The clean slab was relaxed in each semilocal method, also from one random shake, which found nothing lower by over 0.02 eV. No other reconstruction was tried, whatever the real face does.", "method": {"r²SCAN+rVV10": "Plane-wave PAW in the DFT code, with a cutoff of 450 eV (the middle of a smooth one), 3 × 3 k-points centred on Γ, Gaussian smearing of 0.15 eV extrapolated to zero, and a dipole correction. Sites and saddles were run without spin, unless a test of each found a lower magnetic state. Each site and saddle is converged to 0.03 eV/Å on DFT's own forces, and each saddle's DFT curvature along its path is negative or nearly zero, unless a doubt says otherwise. Forces had an SCF tolerance of 1e-6 eV an atom, which is looser than the default. Each energy had the default, and the program's search for lower electronic states.", "PBEsol": "Converged in the same way at its own lattice constant (-0.4%), with a cutoff of 420 eV. Its points began at r²SCAN+rVV10's, and it had no search of its own for other sites or paths.", "RPBE": "Converged in the same way at its own lattice constant (+1.0%), with a cutoff of 420 eV. Its points began at r²SCAN+rVV10's, and it had no search of its own for other sites or paths.", "search": "The learned potential PET-MAD-S v1.6.0 and then PET-OMAD-S v1.0.0, corrected to this case's 11 r²SCAN+rVV10 points, proposed the structures. From 6 unlike places it found 1 site and traced 2 paths between sites, and 2 exchanges with one surface atom, of which DFT followed the lowest if it came within about 0.6 eV of the hops. Every energy here is DFT's, but which sites a saddle joins, and the stability of each point in other directions, rest on that corrected potential. An exchange that DFT didn't follow can still end far below the adatom's lowest site.", "left_out": "The energies have no zero-point or thermal part, and no spin–orbit coupling. The cell is neutral, and the surface has no defects but those named."}, "known_errors": ["Against 87 measured barriers on flat faces, mostly of metals, r²SCAN+rVV10's median error is 26% (0.08 eV), more often too high than too low, which misses our mark of 20%. Between cases that share an adatom or a substrate and differ by over 0.1 eV, it has the right order in 169 of 186 pairs, with a mean error of 47% of the mean difference. The measurements have errors too, and those of different laboratories sometimes differ severalfold. On the 67 that all three have, the median errors are 25% in r²SCAN+rVV10, 26% in PBEsol and 19% in RPBE.", "Against 26 measured adsorption energies of metal atoms, nearly all on metals, r²SCAN+rVV10's median error is 26% (0.53 eV; always guessing the measured median gives 15%), and it binds too strongly in 21. That misses our mark of 10%.", "A harder search from other starts, begun on another potential, was made for 24 random cases of this sort. It changed none of 31 barriers by over 0.03 eV, and 2 more had a value in only one of the searches. Rearranged structures are only met by chance, and it met one over 0.1 eV below the usual search's lowest in 1 of those cases. In one its lowest site was 1.6 eV (20%) higher.", "In 15 random cases on flat metals, two more layers with a finer k-mesh and more vacuum changed barriers by a mean of 0.01 eV (2% of their mean size) and at most 0.03 eV, and adsorption energies by a mean of 0.04 eV (1% or less of their mean size) and at most 0.14 eV. In 1 case the larger cell gave no barrier. In one more the two cells' lowest sites were unlike structures, 2.8 eV apart.", "In 11 random cases on flat metals, a wider cell changed barriers by a mean of 0.01 eV (3% of their mean size) and at most 0.07 eV, and adsorption energies by a mean of 0.04 eV (1% of their mean size) and at most 0.11 eV. In one more the two cells' lowest sites were unlike structures, 1.1 eV apart."], "meanings": "An adsorption energy is from the clean slab and the free atom, and is negative where the atom binds. A barrier for hopping is the highest saddle on the lowest route that was found from the adatom's lowest site to a copy of it, less that site's energy. A structure counts as rearranged, and not as a site, if an atom of the slab has left its place, or if the adatom lies over 2 Å below where it would touch the slab from above (by covalent radii).", "energies_eV": {"barrier for hopping, in the easiest direction": {"r²SCAN+rVV10": 0.617, "PBEsol": 0.594, "RPBE": 0.544}, "adsorption energy": {"r²SCAN+rVV10": -4.87, "PBEsol": -5.029, "RPBE": -4.126}}, "agreement_between_methods": ["The barrier for hopping spans 0.073 eV among these 3 methods, or 12% of their mean size.", "The adsorption energy spans 0.903 eV among these 3 methods, or 19% of their mean size.", "They agree on the sign of each energy that more than one of them gives."], "rates_per_second": {"about": "At 25, 100, 250 and 400 °C, for crossing one copy of that saddle from the site that its barrier counts from, by transition-state theory with no tunnelling or recrossing. Every method takes r²SCAN+rVV10's prefactors, which treat the adatom alone, on a held slab, as a quantum harmonic oscillator. The prefactors haven't been checked against measurements, and an error of 0.1 eV in a barrier changes a rate 49-fold at 25 °C and 5.6-fold at 400 °C.", "hopping, in the easiest direction": {"prefactor": "1.9e12, 1.9e12, 1.9e12, 1.9e12 (from vibrations of 1.8, 3.1 and 4.8 THz at the site, and 2.7 and 4.9 THz across the saddle)", "r²SCAN+rVV10": "7.2e1, 9.0e3, 2.2e6, 4.6e7", "PBEsol": "1.8e2, 1.8e4, 3.7e6, 6.9e7", "RPBE": "1.2e3, 8.7e4, 1.1e7, 1.6e8", "fastest_over_slowest": "17, 9.7, 5, 3.5"}}, "routes_in_r²SCAN+rVV10": {"barrier for hopping, in the easiest direction": "Routes of this height span the whole plane. On the corrected potential one of them has 1 move, of 2.7 Å, and advances by (-0.9, 2.6) Å."}, "sites_and_saddles_in_r²SCAN+rVV10": {"lowest site": {"place": "a long bridge (the lattice's own site)", "nearest_neighbours_A": "2 Mo at 2.71, 2 Mo at 3.03", "height_over_the_clean_slab's_outermost_atom_A": 2.14, "most_displaced_atom_of_the_slab": "Mo, by 0.09 Å", "adatom's_Bader_charge_e": -0.42, "adatom's_Hirshfeld_moment_muB": 0.0, "change_in_the_work_function_eV": 0.04, "atoms_around_the_adatom_A": "Sb 0.00 0.00 0.00; Mo 0.96 1.36 -2.14; Mo -0.96 -1.35 -2.14; Mo -1.81 1.28 -2.06; Mo 1.81 -1.28 -2.06; Mo 0.00 0.00 -4.27"}, "saddle of the hop": {"energy_over_the_lowest_site_eV": 0.617, "place": "a short bridge", "nearest_neighbours_A": "2 Mo at 2.68", "height_over_the_clean_slab's_outermost_atom_A": 2.24, "most_displaced_atom_of_the_slab": "Mo, by 0.11 Å", "adatom's_Bader_charge_e": -0.34, "adatom's_Hirshfeld_moment_muB": 0.0, "change_in_the_work_function_eV": 0.04, "adatom's_rough_share_of_the_motion_along_the_path": 0.96, "atoms_around_the_adatom_A": "Sb 0.00 0.00 0.00; Mo 1.47 0.02 -2.24; Mo -1.47 -0.02 -2.24; Mo -0.43 -2.53 -2.19; Mo 0.43 2.53 -2.19; Mo 2.28 -2.56 -2.22; Mo -2.28 2.57 -2.22"}}, "clean_surface": {"work_function_eV": {"r²SCAN+rVV10": 4.75, "PBEsol": 4.72, "RPBE": 4.43}, "top_layer's_d_band_centre_from_the_Fermi_level_eV": {"r²SCAN+rVV10": {"Mo": -0.22}}}, "free_atom": {"moment_muB": {"r²SCAN+rVV10": 3.0, "PBEsol": 3.0, "RPBE": 3.0}}, "run_times": ["r²SCAN+rVV10 relaxation of a bulk metal in the DFT code (1 atoms): 9 s on 8 vCPUs (AMD EPYC).", "r²SCAN+rVV10 relaxation of a clean slab (64 atoms): 388 s on 16 vCPUs (AMD EPYC).", "search for sites and paths on the learned potential PET-MAD-S v1.6.0 (65 atoms): 210 s on 8 vCPUs (Intel Xeon).", "r²SCAN+rVV10 single points that steer the search in the DFT code, 2 runs (65 atoms): 31 to 148 s each on 16 vCPUs (AMD EPYC).", "search for sites and paths on the learned potential PET-OMAD-S v1.0.0, corrected to the DFT points so far, 3 runs (65 atoms): 92 to 220 s each on 8 vCPUs (AMD EPYC).", "r²SCAN+rVV10 points that settle a minimum, and its search for lower states, in the DFT code (65 atoms): 412 s on 16 vCPUs (AMD EPYC).", "r²SCAN+rVV10 points that settle a saddle, and its search for lower states, in the DFT code (65 atoms): 731 s on 16 vCPUs (Intel Xeon).", "r²SCAN+rVV10 single point of a clean slab, with the search for lower states, in the DFT code (64 atoms): 391 s on 16 vCPUs (AMD EPYC).", "r²SCAN+rVV10 states of a free atom in the DFT code (1 atoms): 40 s on 8 vCPUs (AMD EPYC).", "r²SCAN+rVV10 single points for the adatom's vibrations in the DFT code, 2 runs (65 atoms): 253 to 552 s each on 16 vCPUs (Intel Xeon, Intel Xeon 6975P-C).", "PBEsol relaxation of a bulk metal in the DFT code (1 atoms): 7 s on 8 vCPUs (AMD EPYC).", "PBEsol relaxation of a clean slab, 2 runs (64 atoms): 19 to 195 s each on 16 vCPUs (AMD EPYC).", "PBEsol single point of a clean slab, with the search for lower states, in the DFT code (64 atoms): 199 s on 16 vCPUs (AMD EPYC).", "PBEsol states of a free atom in the DFT code (1 atoms): 12 s on 8 vCPUs (AMD EPYC).", "PBEsol points that settle a minimum, and its search for lower states, in the DFT code (65 atoms): 261 s on 16 vCPUs (Intel Xeon).", "PBEsol points that settle a saddle, and its search for lower states, in the DFT code (65 atoms): 527 s on 16 vCPUs (Intel Xeon).", "RPBE relaxation of a bulk metal in the DFT code (1 atoms): 7 s on 8 vCPUs (AMD EPYC).", "RPBE relaxation of a clean slab, 2 runs (64 atoms): 21 to 323 s each on 16 vCPUs (AMD EPYC).", "RPBE single point of a clean slab, with the search for lower states, in the DFT code (64 atoms): 215 s on 16 vCPUs (AMD EPYC).", "RPBE states of a free atom in the DFT code (1 atoms): 14 s on 8 vCPUs (AMD EPYC).", "RPBE points that settle a minimum, and its search for lower states, in the DFT code (65 atoms): 472 s on 16 vCPUs (Intel Xeon).", "RPBE points that settle a saddle, and its search for lower states, in the DFT code (65 atoms): 551 s on 16 vCPUs (Intel Xeon)."]}